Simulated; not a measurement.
{"formula": "Ta3CS3", "space_group": "P2_1/m", "property": "relaxed structure and formation energy", "method": {"name": "r²SCAN", "program": "dft", "known_error": "On compounds other than oxides and halides in our tests, it missed measured formation enthalpies by 0.06 eV per atom and volumes by 1.6% on average. Its competing phases and elements may have used any of our builds. Put on one zero, their energies agreed within 0.13 meV per atom in nine of ten, but about one magnetic run in fifty ended in another state."}, "notes": ["A learned potential took the relaxation's first steps, and DFT finished it. No distortion of lower symmetry was looked for, except any that an order of spins or orbitals brings, so the crystal may be unstable against one.", "The values with spin–orbit coupling rest on a further run, with no atom moved. All the others leave it out.", "The hull is built from a list of measured and predicted phases of these elements, in the same method. Most of those were relaxed by a learned potential and then loosely by DFT, which in a few left the potential's cell as it was.", "In our tests the cohesive energies of 22 transition metals missed by 0.4 eV per atom on average, and a compound carries its elements' errors in proportion.", "The states at the Fermi level are averaged over about 0.1 eV.", "A label such as Ta1 counts that element's sites, in the structure's order.", "The formation energy is relative to bcc Ta, graphite and orthorhombic S₈.", "Our list of phases has no other structure of this formula, so none was compared."], "structure": {"cell": {"a": 7.015, "b": 3.327, "c": 9.716, "beta": 90.5}, "sites": [["Ta", "2e", 0.0848, 0.25, 0.3851], ["Ta", "2e", 0.1342, 0.25, 0.8378], ["Ta", "2e", 0.6801, 0.25, 0.3666], ["C", "2e", 0.1178, 0.25, 0.6097], ["S", "2e", 0.1225, 0.25, 0.1237], ["S", "2e", 0.6168, 0.25, 0.1207], ["S", "2e", 0.619, 0.25, 0.6232]], "relaxed_in": "r²SCAN", "before_relaxation": {"source": "a calculated one from the Alexandria database", "space_group": "P2_1/m", "cell": {"a": 7.082, "b": 3.313, "c": 9.751, "beta": 90.59}, "sites": [["Ta", "2e", 0.087, 0.25, 0.3859], ["Ta", "2e", 0.1324, 0.25, 0.8386], ["Ta", "2e", 0.6797, 0.25, 0.3675], ["C", "2e", 0.1173, 0.25, 0.6109], ["S", "2e", 0.1245, 0.25, 0.1231], ["S", "2e", 0.6167, 0.25, 0.1211], ["S", "2e", 0.6187, 0.25, 0.6241]]}}, "values": {"formation_energy_eV_per_atom": -1.029, "energy_above_hull_meV_per_atom": 60, "cohesive_energy_eV_per_atom": 6.79, "band_gap_eV": 0.0, "states_at_fermi_level_per_eV_per_atom": 0.27, "unenhanced_sommerfeld_coefficient_mJ_per_K2_per_mol_of_atoms": 0.63, "density_g_per_cm3": 9.54, "volume_Å3_per_atom": 16.2, "magnetic_order": "none", "formation_energy_with_spin_orbit_eV_per_atom": -1.024, "band_gap_with_spin_orbit_eV": 0.0, "states_at_fermi_level_with_spin_orbit_per_eV_per_atom": 0.27, "dimensions_of_bonding": 3, "is_polar": false, "nearest_neighbours_Å": {"Ta–C": 2.19, "Ta–S": 2.43}, "neighbours": {"Ta1": "3 C at 2.19 Å, 3 S (1 at 2.56 and 2 at 2.66 Å) and 5 Ta (1 at 2.84, 2 at 3.04 and 2 at 3.12 Å) [TaC₃S₃ octahedron, angles 77 to 99°]", "Ta2": "1 C at 2.22 Å, 5 S (2 at 2.44, 2 at 2.48 and 1 at 2.78 Å) and 4 Ta (2 at 2.91 and 2 at 3.12 Å) [TaCS₅ octahedron, uneven bonds, angles 80 to 101°]", "Ta3": "2 C at 2.20 Å (98° apart), 4 S (1 at 2.43, 1 at 2.53 and 2 at 2.68 Å) and 3 Ta (1 at 2.84 and 2 at 2.91 Å) [TaC₂S₄ octahedron, uneven bonds, angles 77 to 102°]", "C": "6 Ta (3 at 2.19, 2 at 2.20 and 1 at 2.22 Å)", "S1": "4 Ta (2 at 2.48, 1 at 2.56 and 1 at 2.78 Å)", "S2": "3 Ta (1 at 2.43 and 2 at 2.44 Å)", "S3": "5 Ta (1 at 2.53, 2 at 2.66 and 2 at 2.68 Å)"}, "lowest_mixture_of_other_formulas": [{"formula": "Ta2CS2", "space_group": "P3m1", "share_of_atoms": 0.5, "formation_energy_eV_per_atom": -1.077, "structure_is_from": "our own calculations"}, {"formula": "Ta5S8", "space_group": "P6_3/mmc", "share_of_atoms": 0.371, "formation_energy_eV_per_atom": -1.24, "structure_is_by_analogy": true}, {"formula": "Ta2C", "space_group": "P-3m1", "share_of_atoms": 0.129, "formation_energy_eV_per_atom": -0.698, "structure_is_from": "the Materials Project"}], "energy_above_that_mixture_meV_per_atom": 60}, "notes_on_the_results": {"notes": ["Through its 3 C and 3 S, Ta1 shares edges with 10 Ta, and corners with 6 Ta (Ta–C/S–Ta 173 to 180°). Through its 1 C and 5 S, Ta2 shares edges with 8 Ta, and corners with 2 Ta (Ta–C/S–Ta 176 to 177°). Through its 2 C and 4 S, Ta3 shares edges with 10 Ta, and corners with 4 Ta (Ta–C/S–Ta 173 to 180°).", "No lower state came from starting with parallel spins.", "Its electrons could fill whole bands, but these overlap the next by at least 1.67 eV."]}, "run_times": {"relaxation_and_ground_state": ["The learned potential PET-MAD, first guess at the structure, which DFT may not use (14 atoms): 14 s on 4 vCPUs (AMD EPYC).", "r²SCAN single point, 2 runs (14 atoms): 16 s (48 k-points, spin-polarised) and 21 s (144 k-points, light settings) on 4 vCPUs (AMD EPYC).", "r²SCAN single point, 3 runs (14 atoms): from 5 s (144 k-points, spin-polarised, light settings) to 9 s (400 k-points) on 16 vCPUs (AMD EPYC), summing to 22 s.", "r²SCAN relaxation (14 atoms, 168 k-points, 8 steps): 16 s on 16 vCPUs (AMD EPYC).", "r²SCAN single point with band energies (14 atoms, 192 k-points, bands at 288 k-points): 14 s on 16 vCPUs (AMD EPYC).", "r²SCAN single point with density of states (14 atoms, 108 k-points, 864-point k-mesh for the density of states): 10 s on 16 vCPUs (AMD EPYC).", "r²SCAN+SOC single point with density of states (14 atoms, 108 k-points, 864-point k-mesh for the density of states): 48 s on 16 vCPUs (AMD EPYC).", "Together these used 33 vCPU-minutes."]}}